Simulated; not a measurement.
{"property": "hyperfine couplings of a paramagnetic defect, as ESR and ENDOR would see them", "host": "4H-SiC", "formula": "SiC", "defect": "Ga on a site of Si next to an interstitial C", "symbol": "Ga_Si–C_i", "charge": 0, "spin_S": "1/2", "lies_on": "the quasi-cubic site of Si", "method": "Every coupling is calculated by DFT, and not measured, in the plane-wave PAW program VASP 6.6.1 (a patched build), with the tensors as in Szász, Hornos, Marsman and Gali (Phys. Rev. B 88, 075202). Each is under its method's name: the screened hybrid HSE06; DD-PBE0, an unscreened hybrid with a share of 1/ε∞ = 0.151 of exact exchange (with ε∞ from r²SCAN in our DFT code); the meta-GGA r²SCAN; or the GGA PBEsol. With less exact exchange a trapped carrier tends to spread further. The cell has 160 sites, on r²SCAN's lattice from our DFT code, with the Γ point alone, a cutoff of 405 eV and the PAW files C, Ga_d_GW and Si_GW. The starting structure and the spin came from an earlier search over sites, shapes and spins, in r²SCAN and HSE06 in our DFT code. HSE06 relaxed it at that spin, aiming at forces under 0.05 eV/Å. Each method was then made self-consistent at that one structure and spin, from HSE06's orbitals. To show the one k-point's error, which is probably smaller in the hybrids, PBEsol was also run on a 2×2×2 Monkhorst–Pack mesh. The contact term includes VASP's perturbative term for the core's polarisation at C, which VASP finds with a GGA's potential in every method. It leaves out the frozen core's polarisation at Ga and Si. The calculation is scalar-relativistic, with no spin–orbit coupling, and so has no g shift and no orbital term. It has no vibrations either. Nuclear spins, moments and abundances are from EasySpin's table, after Stone (IAEA INDC(NDS)-0658 and 0650).", "lab_check": "For nuclei other than transition-metal guests' own, the method passed its check against 73 measured couplings of 45 centres: HSE06's median error in a coupling's size was 7%, with 65 within 30%. DD-PBE0's was 7%, r²SCAN's 10% and PBEsol's 19%. HSE06's median error in 16 measured quadrupole couplings' sizes was 8%, and 58 of 71 centres had the point group of their source's model. Signs weren't checked, and many of the measured values were read from abstracts or from others' tables. Another 8 measured centres have no finished calculation.", "known_error": "In tests in HSE06 on a few centres, the largest coupling of the atom with the most spin changed by up to 7% in a cell twice as large (5 centres, in SiC, AlN, Si₃N₄ and HfO₂), by up to 3% with a higher cutoff and finer grids (9 centres), and by under 1% when relaxed further (10). In the first two of those tests, weaker couplings changed by up to 11% and 6%. All of those were at the Γ point. For five more centres in smaller cells of InGaZnO₄, In₂O₃ and ZnO, three of them at a mean-value point, the higher cutoff and finer grids changed none by over 4%. In narrower gaps the spin reaches further, and the errors are larger: for Se⁺ in Si, in PBEsol, 512 sites on a mesh changed the nearest Si's coupling by about 20%, and a weaker one by over a factor of two. Each PAW file was tested on a few small radicals or free ions, against all-electron X2C in PySCF in the same functional, with the coupling's operator by our own code. Each isotope below has VASP's error in a for the worst test with s-like spin, and for the worst with pure p or d spin, whose a comes from polarisation alone, where there was such a test. Those errors are percentages of the all-electron HSE06 value, and a positive one lies on the side away from zero. With p or d spin, much of r²SCAN's and PBEsol's difference from HSE06 in a is this error in the core's treatment, so b and the atoms' spins compare the functionals more fairly. The field gradients weren't tested in that way. Quadrupole couplings of B, Zn, Ga, Ge and In may be somewhat off. Searching 61 defects again, with three times the random moves, found a lower state at 7 of their 183 stable charges (4%).", "definitions": "Couplings are for H = S·A·I, with the state's whole spin S, and include the sign of the isotope's magnetic moment. The isotropic part a is the contact term. The axial part b is half of the dipolar principal value of largest size, so an axial tensor has a + 2b along its axis and a − b across it. At g = 2, 28.0 MHz splits a line by 1 mT. Vzz is the electric field gradient's principal value of largest size, and η is |Vxx − Vyy|/|Vzz|. In the methods other than HSE06, b and Vzz are from the principal values whose axes lie nearest to HSE06's. An atom's spin is the net spin, in electrons, of all the space that is nearer to it than to any other atom, so a vacancy's is shared among its neighbours. The parts by angular momentum are those within its PAW sphere, which misses much of a diffuse orbital and can take in some of a neighbour's. Places are in Å from the defect's middle. They and the axes are in the Cartesian frame of the primitive cell below. A small v is a vacancy.", "structure_in_HSE06": {"in_words": "One Ga lies on a 4-fold site of Si, with 5 C at 1.96 to 2.21 Å. One C lies 0.67 Å from a 4-fold site of C, with 1 C at 1.28 Å, 2 Si at 1.80 to 1.97 Å and 1 Ga at 2.20 Å. Those two atoms are 2.20 Å apart. Of the host's other atoms, these have drawn apart: Si–C from 1.88 to 2.81 Å.", "atoms_as_element_x_y_z_spin": ["C 0.64 -0.63 -0.29 0.29", "Ga 0.00 1.28 0.58 0.00", "C -0.64 -0.65 -0.29 0.29", "Si 1.84 -1.65 0.58 0.05", "C 0.00 1.07 2.52 0.00", "C -1.66 2.02 -0.15 0.01", "C 1.66 2.03 -0.15 0.01", "Si 0.00 -0.65 -2.16 0.05", "C 3.26 -0.70 -0.10 0.00"]}, "spin_on_all_atoms_by_element": {"HSE06": {"C": 0.78, "Ga": 0.0, "Si": 0.23}, "DD-PBE0": {"C": 0.77, "Ga": 0.0, "Si": 0.23}, "r²SCAN": {"C": 0.77, "Ga": 0.0, "Si": 0.23}, "PBEsol": {"C": 0.74, "Ga": 0.0, "Si": 0.26}, "PBEsol on the mesh": {"C": 0.75, "Ga": 0.0, "Si": 0.25}}, "isotopes": {"¹³C": {"I": "1/2", "γ/2π_MHz/T": 10.708, "natural_abundance_percent": 1.07, "tests_on_radicals": {"with s-like spin": {"all_electron_a_in_HSE06_MHz": 288, "VASP's_error_percent": {"HSE06": 1, "r²SCAN": 9, "PBEsol": 5}}, "with pure p spin": {"all_electron_a_in_HSE06_MHz": 83.2, "VASP's_error_percent": {"HSE06": 5, "r²SCAN": 40, "PBEsol": 19}}, "VASP's_error_in_b_in_HSE06_percent": 3}}, "⁶⁹Ga": {"I": "3/2", "γ/2π_MHz/T": 10.248, "Q_barn": 0.171, "natural_abundance_percent": 60.108, "tests_on_radicals": {"with s-like spin": {"all_electron_a_in_HSE06_MHz": 1783, "VASP's_error_percent": {"HSE06": -1, "r²SCAN": -3, "PBEsol": 0}}, "with pure p spin": {"all_electron_a_in_HSE06_MHz": -310, "VASP's_error_percent": {"HSE06": 22, "r²SCAN": 31, "PBEsol": 5}}, "VASP's_error_in_b_in_HSE06_percent": -2}}, "²⁹Si": {"I": "1/2", "γ/2π_MHz/T": -8.465, "natural_abundance_percent": 4.6832, "tests_on_radicals": {"with s-like spin": {"all_electron_a_in_HSE06_MHz": -416, "VASP's_error_percent": {"HSE06": 1, "r²SCAN": -5, "PBEsol": 2}}, "with pure p spin": {"all_electron_a_in_HSE06_MHz": -145, "VASP's_error_percent": {"HSE06": 3, "r²SCAN": -15, "PBEsol": 8}}, "VASP's_error_in_b_in_HSE06_percent": -1}}}, "about_the_shells": "No symmetry was imposed on the runs. The approximate point group has those of the crystal's operations that keep the nearby atoms within 0.07 Å (0.2 Å in a flexible network, if its bonds match), and the main spins and their couplings within 15%, in HSE06 or on a mesh if one was run. Spins and tensors are averaged over it, since the supercell and its k-point often have less symmetry than the defect. Where they split like nuclei by more than that, the group found is too low. A shell is the nuclei of one element that lie about as far from the defect's middle and whose principal values match within about 5% of the largest, by symmetry or by chance. Its values are their mean, and its place, neighbours and axis are those of one of them. Only the defect's own atoms, those with the most spin and the most strongly coupled are given, and none that lies nearly as close to the defect's image in the next cell. The values are for one frozen structure, whose spin can be gathered on fewer atoms than ESR finds. A real centre that hops or tunnels between like distortions shows their average, and one on another of the host's sites may differ.", "approximate_point_group": "Cs", "shells": [{"nucleus": "¹³C", "count": 2, "role": "the defect's own and the one with the most spin in HSE06", "place_Å": "0.64 -0.63 -0.29", "neighbours": "1 C at 1.28 Å, 2 Si at 1.80 to 1.97 Å and 1 Ga at 2.20 Å", "spin_on_each_atom": {"HSE06": 0.291, "DD-PBE0": 0.283, "r²SCAN": 0.284, "PBEsol": 0.262, "PBEsol on the mesh": 0.262}, "spin_in_its_sphere_in_HSE06": {"s": 0.017, "p": 0.143}, "isotropic_a_MHz": {"HSE06": 90.1, "DD-PBE0": 85.7, "r²SCAN": 101, "PBEsol": 78.8, "PBEsol on the mesh": 76.7}, "core's_part_of_a_in_HSE06_MHz": -29.2, "axial_b_MHz": {"HSE06": 28.9, "DD-PBE0": 27.9, "r²SCAN": 28.8, "PBEsol": 24.9, "PBEsol on the mesh": 25.0}, "principal_values_in_HSE06_MHz": [148, 61.7, 60.8], "axis_of_b_in_HSE06": "-0.12 -0.53 0.84"}, {"nucleus": "⁶⁹Ga", "count": 1, "role": "the defect's own", "place_Å": "0.00 1.28 0.58", "from_the_nearest_atom_with_the_most_spin_Å": 2.2, "neighbours": "5 C at 1.96 to 2.21 Å", "spin_on_each_atom": {"HSE06": -0.001, "DD-PBE0": -0.001, "r²SCAN": -0.002, "PBEsol": 0.0, "PBEsol on the mesh": 0.0}, "spin_in_its_sphere_in_HSE06": {"s": -0.001, "p": -0.003}, "isotropic_a_MHz": {"HSE06": -7.5, "DD-PBE0": -6.63, "r²SCAN": -2.01, "PBEsol": -4.8, "PBEsol on the mesh": -4.78}, "axial_b_MHz": {"HSE06": -1.43, "DD-PBE0": -1.36, "r²SCAN": -1.65, "PBEsol": -1.32, "PBEsol on the mesh": -1.38}, "principal_values_in_HSE06_MHz": [-10.4, -7.27, -4.87], "quadrupole_coupling_eQVzz/h_MHz": {"HSE06": 66.8, "DD-PBE0": 66.4, "r²SCAN": 66.1, "PBEsol": 65.2, "PBEsol on the mesh": 64.8}, "η_in_HSE06": 0.03}, {"nucleus": "²⁹Si", "count": 2, "place_Å": "-1.84 -1.65 0.58", "from_the_nearest_atom_with_the_most_spin_Å": 1.79, "neighbours": "4 C at 1.79 to 1.86 Å", "spin_on_each_atom": {"HSE06": 0.052, "DD-PBE0": 0.051, "r²SCAN": 0.053, "PBEsol": 0.049, "PBEsol on the mesh": 0.048}, "spin_in_its_sphere_in_HSE06": {"s": 0.009, "p": 0.031, "d": 0.005}, "isotropic_a_MHz": {"HSE06": -84.9, "DD-PBE0": -83.7, "r²SCAN": -89.7, "PBEsol": -80.8, "PBEsol on the mesh": -79.2}, "axial_b_MHz": {"HSE06": -11.4, "DD-PBE0": -11.1, "r²SCAN": -11.3, "PBEsol": -10.2, "PBEsol on the mesh": -10.0}, "principal_values_in_HSE06_MHz": [-108, -73.9, -73.1], "axis_of_b_in_HSE06": "0.76 0.55 -0.34"}, {"nucleus": "¹³C", "count": 2, "place_Å": "-1.56 -1.59 -2.66", "from_the_nearest_atom_with_the_most_spin_Å": 2.72, "neighbours": "4 Si at 1.88 to 1.91 Å", "spin_on_each_atom": {"HSE06": 0.046, "DD-PBE0": 0.046, "r²SCAN": 0.047, "PBEsol": 0.047, "PBEsol on the mesh": 0.048}, "spin_in_its_sphere_in_HSE06": {"s": 0.007, "p": 0.024}, "isotropic_a_MHz": {"HSE06": 47.1, "DD-PBE0": 47.4, "r²SCAN": 50.7, "PBEsol": 49.1, "PBEsol on the mesh": 49.4}, "core's_part_of_a_in_HSE06_MHz": -3.68, "axial_b_MHz": {"HSE06": 4.37, "DD-PBE0": 4.39, "r²SCAN": 4.5, "PBEsol": 4.33, "PBEsol on the mesh": 4.39}, "principal_values_in_HSE06_MHz": [55.8, 42.9, 42.6], "axis_of_b_in_HSE06": "0.54 0.54 0.65"}, {"nucleus": "²⁹Si", "count": 1, "place_Å": "0.00 -0.65 -2.16", "from_the_nearest_atom_with_the_most_spin_Å": 1.97, "neighbours": "5 C at 1.84 to 1.98 Å", "spin_on_each_atom": {"HSE06": 0.046, "DD-PBE0": 0.048, "r²SCAN": 0.044, "PBEsol": 0.052, "PBEsol on the mesh": 0.053}, "spin_in_its_sphere_in_HSE06": {"s": -0.004, "p": -0.007, "d": 0.032}, "isotropic_a_MHz": {"HSE06": 34.6, "DD-PBE0": 28.9, "r²SCAN": 31.8, "PBEsol": 13.9, "PBEsol on the mesh": 14.9}, "axial_b_MHz": {"HSE06": 1.87, "DD-PBE0": 1.69, "r²SCAN": 2.1, "PBEsol": 1.49, "PBEsol on the mesh": 1.49}, "principal_values_in_HSE06_MHz": [38.4, 34.6, 31.0]}, {"nucleus": "¹³C", "count": 2, "place_Å": "-1.57 -1.59 2.42", "from_the_nearest_atom_with_the_most_spin_Å": 3.02, "neighbours": "4 Si at 1.86 to 1.90 Å", "spin_on_each_atom": {"HSE06": 0.018, "DD-PBE0": 0.018, "r²SCAN": 0.018, "PBEsol": 0.018, "PBEsol on the mesh": 0.019}, "spin_in_its_sphere_in_HSE06": {"s": 0.002, "p": 0.009}, "isotropic_a_MHz": {"HSE06": 11.4, "DD-PBE0": 11.2, "r²SCAN": 12.9, "PBEsol": 10.8, "PBEsol on the mesh": 12.3}, "core's_part_of_a_in_HSE06_MHz": -1.57, "axial_b_MHz": {"HSE06": 1.9, "DD-PBE0": 1.92, "r²SCAN": 2.02, "PBEsol": 1.91, "PBEsol on the mesh": 1.94}, "principal_values_in_HSE06_MHz": [15.2, 9.55, 9.46], "axis_of_b_in_HSE06": "-0.39 -0.27 0.88"}, {"nucleus": "²⁹Si", "count": 2, "caution": "Some of these results are doubtful; see the notes after them.", "place_Å": "-1.56 1.98 -2.01", "from_the_nearest_atom_with_the_most_spin_Å": 3.27, "neighbours": "4 C at 1.86 to 1.90 Å", "spin_on_each_atom": {"HSE06": 0.006, "DD-PBE0": 0.006, "r²SCAN": 0.006, "PBEsol": 0.008, "PBEsol on the mesh": 0.007}, "spin_in_its_sphere_in_HSE06": {"s": 0.001, "d": 0.001}, "isotropic_a_MHz": {"HSE06": -11.4, "DD-PBE0": -12.1, "r²SCAN": -12.6, "PBEsol": -14.1, "PBEsol on the mesh": -8.92}, "axial_b_MHz": {"HSE06": -0.17, "DD-PBE0": -0.18, "r²SCAN": -0.12, "PBEsol": -0.21, "PBEsol on the mesh": -0.25}, "principal_values_in_HSE06_MHz": [-11.7, -11.3, -11.1], "axis_of_b_in_HSE06": "-0.44 0.82 -0.37", "notes_on_the_results": {"caution": ["Between the one k-point and the mesh, PBEsol differs by over a third in this shell's largest hyperfine coupling, so every method is rough there."]}}, {"nucleus": "¹³C", "count": 2, "place_Å": "-1.66 2.02 -0.15", "from_the_nearest_atom_with_the_most_spin_Å": 2.86, "neighbours": "3 Si at 1.85 to 1.86 Å and 1 Ga at 1.96 Å", "spin_on_each_atom": {"HSE06": 0.009, "DD-PBE0": 0.009, "r²SCAN": 0.009, "PBEsol": 0.01, "PBEsol on the mesh": 0.01}, "spin_in_its_sphere_in_HSE06": {"s": 0.001, "p": 0.004}, "isotropic_a_MHz": {"HSE06": 8.27, "DD-PBE0": 8.27, "r²SCAN": 9.03, "PBEsol": 8.31, "PBEsol on the mesh": 9.09}, "core's_part_of_a_in_HSE06_MHz": -0.53, "axial_b_MHz": {"HSE06": 1.16, "DD-PBE0": 1.16, "r²SCAN": 1.21, "PBEsol": 1.18, "PBEsol on the mesh": 1.19}, "principal_values_in_HSE06_MHz": [10.6, 7.25, 6.99], "axis_of_b_in_HSE06": "-0.47 0.79 0.39"}], "agreement_between_methods": {"about": "Each is against HSE06. The overlap is 1 − Σ|s − s′|/Σ(|s| + |s′|) over all atoms, and is 1 where their spins are the same. The counts and the mean are over the shells above that have a principal value of 5 MHz or more in HSE06, and the mean is of the changes' sizes, in the principal value whose axis lies nearest to that of HSE06's largest.", "DD-PBE0": {"overlap_of_the_atoms'_spins": 0.98, "shells_with_the_same_sign_of_a": "8 of 8", "same_strongest_shell": true, "mean_change_in_the_largest_principal_value_percent": 5}, "r²SCAN": {"overlap_of_the_atoms'_spins": 0.98, "shells_with_the_same_sign_of_a": "8 of 8", "same_strongest_shell": true, "mean_change_in_the_largest_principal_value_percent": 13}, "PBEsol": {"overlap_of_the_atoms'_spins": 0.93, "shells_with_the_same_sign_of_a": "8 of 8", "same_strongest_shell": true, "mean_change_in_the_largest_principal_value_percent": 17}}, "host_crystal": {"space_group": "P6_3mc", "primitive_cell_Å": ["3.0779 0.0000 0.0000", "-1.5390 2.6655 0.0000", "0.0000 0.0000 10.0772"], "supercell_matrix": [[0, 4, 0], [2, -1, -1], [-5, -2, 0]], "nearest_image_Å": 12.3}, "run_times": ["a rough start in PBEsol or PBEsol+U, an HSE06 relaxation, and the couplings in HSE06 and then in the three other methods, and in PBEsol on a mesh, in VASP (161 atoms): 4,221 s on 16 vCPUs (Intel Xeon)."]}